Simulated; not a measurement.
{"formula": "Bi3AlSe6", "space_group": "Cmc2_1", "property": "Bader charges", "method": {"name": "r²SCAN+rVV10, with Bader's analysis of the density", "program": "our DFT code", "known_error": "In our tests on over 100 crystals, our DFT code's and VASP's mean charges of an element differed by 0.01 e in the median, and by about 0.3 e at most, in perchlorates, where our DFT code's match a calculation with all the electrons."}, "notes": ["Sites are numbered by element in the order of the structure's list, and are given only where an element's atoms differ by 0.05 e or more.", "A Bader charge is not an oxidation state: in a salt it's usually smaller, and in an alloy it also counts how the atoms share the space.", "Our own script averages the atoms' charges, and gives any maximum of the density on a bond between two like atoms of a non-metal or metalloid to those atoms.", "The values leave out spin–orbit coupling.", "The remaining notes are on the crystal's structure and ground state.", "Without spin–orbit coupling, the gap in r²SCAN+rVV10 of a compound of Pb, Bi or Po can be far wider than the real one, as it is in PbTe and Bi₂Te₃.", "With spin–orbit coupling a gap in r²SCAN+rVV10 is usually too narrow, so it needn't be nearer the real one than the gap without."], "caution": "The crystal's structure or ground state is in some doubt; see the notes after the results.", "structure": {"cell": {"a": 11.452, "b": 14.166, "c": 6.831}, "sites": [["Bi", "4a", 0, 0.1013, 0], ["Bi", "8b", 0.1845, 0.3983, 0.0919], ["Al", "4a", 0, 0.3009, 0.6327], ["Se", "4a", 0, 0.2792, 0.2896], ["Se", "4a", 0, 0.4555, 0.7748], ["Se", "8b", 0.1622, 0.0309, 0.2984], ["Se", "8b", 0.165, 0.234, 0.8008]], "relaxed_in": "r²SCAN+rVV10", "starting_structure": "a calculated one from the Alexandria database"}, "values": {"mean_charges_e": {"Bi": 1.22, "Al": 2.21, "Se": -0.98}, "charges_of_unlike_sites_e": {"Se1": -1.13, "Se2": -1.1, "Se3": -0.77, "Se4": -1.05}, "mean_basin_volumes_Å3": {"Bi": 23.9, "Al": 6.5, "Se": 33.1}}, "ground_state": {"method": "r²SCAN+rVV10", "program": "our DFT code", "energy_above_hull_meV_per_atom": 59, "magnetic_order": "none"}, "notes_on_the_results": {"notes": ["The remaining notes are on the crystal's structure and ground state.", "The ground state's band edges weren't searched for again with spin–orbit coupling, so its gap with that may be too wide."]}, "run_times": {"this_property": ["Our DFT code, r²SCAN+rVV10 single point with Bader charges (20 atoms, 80 k-points): 31 s on 16 vCPUs (AMD EPYC)."]}}